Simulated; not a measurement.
{"formula": "Sc2Zr4Ga3N3", "space_group": "C2/c", "property": "relaxed structure and formation energy", "method": {"name": "r²SCAN", "program": "dft", "known_error": "On compounds other than oxides and halides in our tests, it missed measured formation enthalpies by 0.06 eV per atom and volumes by 1.6% on average. Its competing phases and elements may have used any of our builds. Put on one zero, their energies agreed within 0.13 meV per atom in nine of ten, but about one magnetic run in fifty ended in another state."}, "notes": ["The hull is built from a list of measured and predicted phases of these elements, in the same method. Most of those were relaxed by a learned potential and then loosely by DFT, which in a few left the potential's cell as it was.", "In our tests the cohesive energies of 22 transition metals missed by 0.4 eV per atom on average, and a compound carries its elements' errors in proportion.", "The states at the Fermi level are averaged over about 0.1 eV.", "A label such as Zr1 counts that element's sites, in the structure's order.", "Our list of phases has no other structure of this formula, so none was compared."], "structure": {"cell": {"a": 9.791, "b": 5.654, "c": 14.272, "beta": 103.19}, "sites": [["Sc", "8f", 0.053, 0.0826, 0.9117], ["Zr", "8f", 0.1127, 0.4153, 0.0885], ["Zr", "8f", 0.2213, 0.4173, 0.4114], ["Ga", "4e", 0, 0.5787, 0.25], ["Ga", "8f", 0.1695, 0.0859, 0.2504], ["N", "4c", 0.25, 0.25, 0], ["N", "8f", 0.0828, 0.248, 0.5]], "relaxed_in": "r²SCAN", "before_relaxation": {"source": "a calculated one from the Open Quantum Materials Database", "space_group": "C2/c", "cell": {"a": 9.803, "b": 5.668, "c": 14.325, "beta": 103.14}, "sites": [["Sc", "8f", 0.0534, 0.0824, 0.9122], ["Zr", "8f", 0.1127, 0.4162, 0.0887], ["Zr", "8f", 0.2211, 0.4175, 0.4113], ["Ga", "4e", 0, 0.5835, 0.25], ["Ga", "8f", 0.1678, 0.0875, 0.2503], ["N", "4c", 0.25, 0.25, 0], ["N", "8f", 0.0825, 0.247, 0.5]]}}, "values": {"formation_energy_eV_per_atom": -1.31, "energy_above_hull_meV_per_atom": 125, "cohesive_energy_eV_per_atom": 5.78, "band_gap_eV": 0.0, "states_at_fermi_level_per_eV_per_atom": 0.25, "unenhanced_sommerfeld_coefficient_mJ_per_K2_per_mol_of_atoms": 0.59, "density_g_per_cm3": 6.1, "volume_Å3_per_atom": 16.03, "magnetic_order": "none", "dimensions_of_bonding": 3, "is_polar": false, "nearest_neighbours_Å": {"Sc–N": 2.23, "Zr–N": 2.25, "Zr–Ga": 2.92}, "neighbours": {"Sc": "3 N (1 at 2.23, 1 at 2.24 and 1 at 2.26 Å), 3 Ga at 2.95 Å, 1 Sc at 3.08 Å and 8 Zr at 3.09 to 3.27 Å", "Zr1 and Zr2": "3 N at 2.25 to 2.27 Å, 3 Ga at 2.92 to 2.93 Å, 4 Sc at 3.09 to 3.27 Å and 5 Zr at 3.10 to 3.27 Å", "Ga1 and Ga2": "4 Zr at 2.92 to 2.93 Å, 2 Sc at 2.95 Å and 6 Ga at 3.24 to 3.32 Å [anticuboctahedron]", "N1": "4 Zr at 2.25 Å and 2 Sc at 2.26 Å [NZr₄Sc₂ octahedron, angles 87 to 93°]", "N2": "2 Sc at 2.23 and 2.24 Å and 4 Zr (2 at 2.25 and 2 at 2.27 Å) [NSc₂Zr₄ octahedron, angles 86 to 93°]"}, "lowest_mixture_of_other_formulas": [{"formula": "ZrGa", "space_group": "I4_1/amd", "share_of_atoms": 0.5, "formation_energy_eV_per_atom": -0.724, "structure_is_from": "the Materials Project"}, {"formula": "Sc2ZrN3", "space_group": "Immm", "share_of_atoms": 0.5, "formation_energy_eV_per_atom": -2.145, "structure_is_from": "Alexandria"}], "energy_above_that_mixture_meV_per_atom": 125}, "notes_on_the_results": {"notes": ["DFT reaches this structure both by itself and after a learned potential has taken the relaxation's first steps. No distortion of lower symmetry was looked for, except any that an order of spins or orbitals brings, so the crystal may be unstable against one.", "Through its 3 N, Sc shares edges with 1 Sc and 2 Zr, and corners with 1 Sc (Sc–N–Sc 180°) and 8 Zr. Through its 3 N, each Zr shares edges with 1 Sc and 2 Zr, and corners with 4 Sc and 5 Zr (Zr–N–Zr 93 to 180°). That count leaves out Ga.", "The formation energy is relative to hcp Sc (ferromagnetic in r²SCAN, unlike the real metal; the moments lower that metal by about 40 meV per Sc atom), ω-Zr (lower in r²SCAN than its usual form), α-Ga and N₂ molecules.", "No lower state came from starting with parallel spins."]}, "run_times": {"relaxation_and_ground_state": ["The learned potential PET-MAD, first guess at the structure, which DFT may not use (24 atoms): 13 s on 4 vCPUs (Intel Xeon).", "r²SCAN single point, 5 runs (24 atoms): from 12 s (100 k-points, light settings) to 42 s (243 k-points) on 16 vCPUs (Intel Xeon), summing to 1.8 min.", "r²SCAN single point (24 atoms, 24 k-points, spin-polarised): 42 s on 4 vCPUs (Intel Xeon).", "r²SCAN relaxation, 3 runs (24 atoms): from 17 s (42 k-points, 4 steps) to 61 s (243 k-points, 4 steps) on 16 vCPUs (Intel Xeon), summing to 2.2 min.", "r²SCAN single point with band energies (24 atoms, 120 k-points, bands at 164 k-points): 49 s on 16 vCPUs (Intel Xeon).", "Together these used 80 vCPU-minutes."]}}